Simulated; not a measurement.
{"formula": "BaSm2ZnO5", "space_group": "Pnma", "property": "the electronic and static permittivities, Born charges and optical vibrations at Γ", "method": {"name": "the dielectric response, starting from the crystal as relaxed in r²SCAN+D3", "program": "our DFT code", "run_in": "r²SCAN+D3", "as_run": ["Our DFT code calculated the response to a field and the vibrations at Γ by perturbation theory in r²SCAN+D3, for the relaxed crystal."], "by_quantity": ["birefringence: r²SCAN+D3, of the electrons alone, at long wavelengths; in size", "refractive index: r²SCAN+D3, of the electrons alone, at long wavelengths"], "in_general": "Perturbation theory gives the electronic permittivity and, except in most magnets, the Born charges. Where it can't take the ground state's functional, another stands in. Harmonic vibrations give the ions' part. Against measurements, r²SCAN's electronic permittivity was typically 5% off (HSE06's 2%), at worst 31% high or 66% low, and the top frequency 3%. Across 120 crystals, r²SCAN's static permittivity was typically 4% off below 20, and 21% above. Our DFT code gives the electrons' response and force constants. A repeat uses VASP. Our own scripts take slopes where runs give only forces or Berry phases, impose symmetry and sum rules, find the modes, and apply Gonze and Lee's formulas.", "caveats": ["Our PAW files hold the 4f electrons of Sm in the core, as those of a trivalent ion, so its 4f moments and levels are left out unless a method treats that shell by name."]}, "notes": ["Our DFT code calculated the response to a field and the vibrations at Γ by perturbation theory in r²SCAN+D3, for the relaxed crystal."], "structure": {"cell": {"a": 12.515, "b": 5.79, "c": 7.175}, "sites": [["Ba", "4c", 0.0984, 0.25, 0.0765], ["Sm", "4c", 0.2072, 0.25, 0.6193], ["Sm", "4c", 0.4251, 0.25, 0.8992], ["Zn", "4c", 0.3495, 0.25, 0.3091], ["O", "4c", 0.4011, 0.25, 0.5682], ["O", "8d", 0.065, 0.5066, 0.6702], ["O", "8d", 0.2246, 0.0049, 0.3537]], "relaxed_in": "r²SCAN+D3", "starting_structure": "a measured one from the Crystallography Open Database"}, "values": {"electronic_permittivity": 4.32, "static_permittivity": 20.6, "refractive_index": 2.079, "birefringence": 0.028, "lowest_optical_vibration_at_Γ_in_cm⁻¹": 50, "highest_vibration_at_Γ_without_the_longitudinal_shift_in_cm⁻¹": 594, "highest_vibration_at_Γ_with_the_longitudinal_shift_in_cm⁻¹": 597}, "notes_on_the_results": {"notes": ["Electronic permittivity ε∞, with the ions held: 4.38 along a, 4.32 along b and 4.27 along c, with a mean of 4.32. Well below the gap and above the vibrations, the mean gives a refractive index of 2.079, and the birefringence is 0.028.", "Born charges in e, as means over directions, with their range over an element's sites: Ba +2.78, Sm +3.82 to +3.91, Zn +2.11, O −2.57 to −2.48.", "Static permittivity, with the ions free and the cell held: 19.2 along a, 24.0 along b and 18.5 along c, with a mean of 20.6. Of the 16.3 that the ions add to the mean, 2.28 comes from the vibration at 80 cm⁻¹ (kinetic energy 54% O and 36% Ba), 2.12 from that at 300 cm⁻¹ (81% O) and 1.90 from that at 209 cm⁻¹ (90% O). The lowest vibration that adds 0.1 or more is at 69 cm⁻¹ (76% Ba and 20% Sm), and adds 0.32. The polar vibrations' mean frequency, weighted by what each adds and taken over inverse squares, is 132 cm⁻¹.", "Optical vibrations at Γ, without the longitudinal shift, run from 50 to 594 cm⁻¹, and number 105. The lowest one's kinetic energy is 46% Sm, 27% Ba and 20% O, and the highest one's 99% O. With the field that a long polar wave brings, the highest frequency in any direction is 597 cm⁻¹."]}, "run_times": {"this_calculation": ["Our DFT code, r²SCAN+D3 DFPT Γ-point phonons, permittivity and Born charges with their ground state (36 atoms, 16 k-points, 72-point k-mesh for the field's response in a reduced basis): 13 min on 16 vCPUs (AMD EPYC)."]}}